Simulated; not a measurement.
{"material": "amorphous SiO₂/largely crystalline HfO₂ with an oxide layer of 75% Tl and 25% La", "family": "dipole layers between amorphous silica and largely crystalline hafnia", "design": {"dopant": "Tl", "codopant": "La", "share": 25}, "added_cations_1e14_per_cm2": {"La": 1.81, "Tl": 5.44}, "method": "Learned potentials made this structure. NEP89 quenched the two films, and PET-MAD relaxed them, and then, with every mass set to 25 u, melted the middle of the stack at 5000 K, held it at 3200 K for 4.5 ps, cooled it to 1400 K in 9 ps and then to 100 K, and relaxed it. r²SCAN at 500 eV (PAW, Γ point, dipole correction) then relaxed it for up to 12 steps, towards 0.12 eV/Å. Atoms tagged 0 stayed where the potentials put them, and those tagged 2 moved as one body. The undoped stacks' and crystalline oxides' values were calculated beforehand in the DFT code, with the same PAW files. A threshold shift is the vacuum step of a blank, which is the same stack with a layer of HfO₂, less this stack's.", "check_against_measurements": "This method missed its check: for six elements, differences between mean shifts were 0.32 V off, where 0.25 was allowed and predicting no change gives 0.44. That supports a large change's direction, and not its size. The other quantities are unchecked. No measured shift was compared for Tl.", "limits": "There is no silicon channel, gate metal or fixed charge, and the layer was put at the interface by hand. The potentials have no explicit long-range electrostatics. PET-MAD's energies favour large dipoles more than r²SCAN's do, so it probably exaggerates differences between layers. The slab's free faces can set its gap. The melt's height is fixed by an assumed volume for each oxide, which the added thickness mostly repeats.", "note": "This is one small glass. Its step scatters from glass to glass by 0.6 to 1.2 V, depending on the layer, so only the mean of many is a prediction. A state's shares are as the DFT code divides it among the atoms, and another division would give other shares.", "zero_of_the_shifts": "The blank only adds HfO₂ to HfO₂, which should shift nothing, yet its vacuum step lies 0.26 ± 0.05 V from that of the stack with no layer, for an unknown cause. So the zero of these shifts is unsure by about that much, and those from the blank were mostly more negative than the measured ones.", "threshold_shift_of_all_cells_V": {"mean": -1.09, "standard_error": 0.087, "cells": 125, "mean_from_the_stack_with_no_layer": -0.82}, "r2SCAN": {"vacuum_step_hafnia_less_silica_eV": 0.806, "slab_gap_eV": 2.965, "highest_filled_state_shares": {"O": 0.53, "Si": 0.03, "Hf": 0.01, "Tl": 0.43, "La": 0.01}, "lowest_empty_state_shares": {"O": 0.47, "Si": 0.13, "Hf": 0.01, "Tl": 0.39, "La": 0.01}, "threshold_shift_V": -2.73, "largest_force_left_eV_per_angstrom": 0.408, "dopants": {"La": {"effective_coordination_number": 5.71, "oxygen_bond_angstrom": 2.396, "share_of_its_oxygens_on_Si": 0.5, "share_of_its_oxygens_on_Hf": 0.67}, "Tl": {"effective_coordination_number": 2.39, "oxygen_bond_angstrom": 2.515, "share_of_its_oxygens_on_Si": 0.91, "share_of_its_oxygens_on_Hf": 0.18}}, "Si_O_Si_bridges": 43, "oxygens_on_one_Si": 10, "O_O_bonds": 0}, "structure_from_the_learned_potentials": {"cell_angstrom": [10.5, 10.5, 29.0], "elements": "O O O O O Si O Si O O O O Si O Si O Si O Si O O O O Si O Si Si Si O Si O O O Si O Si Si O Si Si O O Si O O Si O Si O O O O O O O Si Si O O O O Si O O O O O O Si O O Si O O O O Hf O Hf Hf Hf Hf O O O O O O O Hf O O O O O O Hf O Hf Hf O O O O O O Hf O O O O Hf O Hf O O O Hf O Hf O O O O Hf O O O O O Hf Hf Hf O O Hf Hf O O Hf O Hf Hf Hf Tl O O Tl Tl La O O O O La Tl Tl Tl", "tags": "11101000101010011001111111101001000111111101001000110011101000000100001011211122222121222121112122121111212211212121222222112212221211111211211211111111111111", "positions_angstrom": [[6.015, 2.227, 12.014], [2.445, 7.631, 9.759], [6.984, 6.955, 12.023], [7.817, 4.798, 7.972], [9.732, 4.777, 13.065], [1.522, 1.25, 6.222], [5.402, 3.393, 7.715], [4.64, 0.647, 6.353], [7.685, 0.295, 10.837], [2.52, 8.545, 5.402], [3.482, 4.651, 9.644], [1.077, 5.396, 6.702], [4.222, 0.699, 9.384], [9.558, 6.74, 7.934], [8.636, 4.002, 6.816], [9.662, 1.185, 9.641], [2.217, 7.103, 11.268], [3.071, 0.876, 6.108], [10.462, 2.067, 8.575], [3.133, 0.937, 15.618], [1.802, 8.408, 12.187], [7.39, 6.924, 9.32], [4.627, 2.491, 14.285], [0.228, 6.017, 12.892], [3.046, 3.727, 11.674], [0.276, 8.854, 12.702], [4.526, 1.764, 15.75], [1.106, 8.886, 6.119], [5.202, 0.205, 10.555], [4.436, 5.568, 5.72], [0.708, 10.421, 5.659], [1.021, 3.007, 9.677], [4.964, 9.688, 5.719], [10.241, 6.297, 6.514], [1.336, 2.779, 5.616], [6.318, 0.646, 11.691], [4.33, 4.949, 11.506], [9.275, 1.562, 12.499], [5.785, 3.181, 13.356], [9.252, 0.654, 11.202], [3.603, 6.4, 11.753], [8.569, 5.223, 10.412], [2.011, 4.146, 6.248], [10.139, 9.797, 11.51], [1.316, 8.785, 7.746], [4.153, 4.334, 8.2], [5.123, 4.585, 12.898], [5.995, 3.208, 6.191], [0.04, 7.7, 5.736], [4.352, 5.691, 7.341], [0.997, 6.047, 11.383], [9.911, 7.484, 12.857], [7.597, 3.036, 6.085], [9.241, 5.176, 5.847], [3.567, 2.124, 9.691], [2.544, 3.298, 10.169], [7.078, 6.065, 10.757], [9.753, 3.099, 7.557], [5.704, 5.152, 10.533], [5.626, 4.54, 5.326], [3.855, 8.33, 7.64], [4.02, 8.399, 6.011], [4.667, 7.1, 5.274], [5.421, 1.825, 5.587], [1.115, 1.322, 7.767], [2.975, 10.18, 9.334], [2.792, 3.655, 7.602], [5.012, 0.698, 7.937], [2.661, 8.774, 8.663], [3.067, 4.83, 5.206], [7.138, 3.233, 14.211], [8.626, 5.834, 8.902], [4.208, 0.254, 18.223], [5.639, 3.032, 19.584], [2.265, 2.019, 23.792], [4.407, 2.66, 17.124], [4.025, 9.444, 19.664], [5.738, 8.268, 20.084], [7.515, 8.417, 23.365], [2.263, 5.83, 22.27], [0.514, 8.418, 23.368], [0.515, 3.166, 23.367], [7.515, 6.944, 21.977], [9.428, 8.257, 19.579], [0.514, 9.668, 21.783], [1.666, 8.09, 16.8], [0.515, 1.695, 21.978], [5.765, 7.272, 23.791], [0.515, 4.418, 21.785], [5.72, 6.835, 18.635], [9.262, 9.711, 23.739], [1.334, 6.011, 14.047], [2.324, 3.148, 19.521], [0.471, 10.38, 17.985], [9.263, 2.019, 23.791], [9.317, 0.312, 20.083], [4.015, 8.416, 23.369], [7.513, 1.694, 21.977], [5.896, 1.442, 18.251], [5.764, 5.83, 22.269], [9.2, 5.53, 20.058], [9.466, 0.639, 16.206], [5.746, 5.535, 20.174], [4.0, 5.509, 18.107], [2.264, 7.27, 23.794], [7.32, 7.962, 18.186], [5.763, 0.581, 22.267], [9.264, 7.27, 23.793], [5.853, 0.307, 20.124], [4.135, 7.998, 18.149], [4.012, 4.416, 21.786], [0.561, 9.499, 19.777], [7.514, 9.667, 21.782], [2.357, 6.849, 18.277], [4.012, 9.666, 21.784], [5.936, 1.0, 16.071], [2.262, 9.712, 23.742], [2.263, 0.581, 22.268], [0.514, 6.944, 21.978], [9.264, 0.582, 22.266], [5.764, 2.021, 23.792], [5.763, 4.462, 23.744], [7.541, 0.178, 18.173], [7.411, 5.476, 18.128], [7.514, 3.166, 23.368], [4.014, 1.694, 21.979], [2.142, 8.254, 19.681], [4.014, 6.943, 21.981], [7.512, 4.417, 21.784], [2.261, 4.461, 23.744], [7.529, 4.069, 19.597], [9.264, 5.831, 22.269], [7.505, 9.386, 19.671], [2.282, 5.611, 20.117], [7.622, 2.694, 17.959], [0.147, 9.279, 16.195], [3.961, 4.248, 19.686], [9.264, 4.46, 23.741], [2.246, 0.264, 20.133], [9.246, 1.497, 18.279], [5.765, 9.712, 23.741], [0.462, 4.197, 19.533], [9.055, 6.766, 18.26], [4.014, 3.166, 23.369], [7.426, 9.292, 8.58], [0.484, 5.789, 18.162], [0.388, 9.553, 14.155], [3.005, 0.48, 13.263], [3.231, 7.019, 14.771], [7.884, 1.044, 14.665], [9.257, 3.004, 19.871], [9.436, 7.855, 16.572], [6.379, 10.367, 13.081], [0.271, 2.832, 17.916], [2.271, 1.532, 17.817], [7.148, 7.997, 13.983], [8.657, 4.925, 15.24], [0.687, 2.948, 13.46]]}, "structure_after_r2SCAN": {"cell_angstrom": [10.5, 10.5, 29.0], "elements": "O O O O O Si O Si O O O O Si O Si O Si O Si O O O O Si O Si Si Si O Si O O O Si O Si Si O Si Si O O Si O O Si O Si O O O O O O O Si Si O O O O Si O O O O O O Si O O Si O O O O Hf O Hf Hf Hf Hf O O O O O O O Hf O O O O O O Hf O Hf Hf O O O O O O Hf O O O O Hf O Hf O O O Hf O Hf O O O O Hf O O O O O Hf Hf Hf O O Hf Hf O O Hf O Hf Hf Hf Tl O O Tl Tl La O O O O La Tl Tl Tl", "tags": "11101000101010011001111111101001000111111101001000110011101000000100001011211122222121222121112122121111212211212121222222112212221211111211211211111111111111", "positions_angstrom": [[6.02, 2.193, 11.805], [2.508, 7.554, 9.667], [7.091, 6.705, 12.206], [7.817, 4.798, 7.972], [9.731, 4.625, 12.888], [1.522, 1.25, 6.222], [5.402, 3.393, 7.715], [4.64, 0.647, 6.353], [7.704, 0.258, 10.696], [2.52, 8.545, 5.402], [3.509, 4.596, 9.66], [1.077, 5.396, 6.702], [4.208, 0.679, 9.376], [9.558, 6.74, 7.934], [8.636, 4.002, 6.816], [9.686, 1.127, 9.585], [2.245, 7.001, 11.155], [3.071, 0.876, 6.108], [10.462, 2.067, 8.575], [3.187, 0.518, 15.282], [1.807, 8.305, 12.041], [7.426, 6.931, 9.41], [4.588, 2.235, 14.05], [0.241, 5.836, 12.659], [2.994, 3.693, 11.675], [0.259, 8.695, 12.51], [4.55, 1.387, 15.461], [1.106, 8.886, 6.119], [5.202, 0.108, 10.495], [4.436, 5.568, 5.72], [0.708, 10.421, 5.659], [1.005, 3.002, 9.647], [4.964, 9.688, 5.719], [10.241, 6.297, 6.514], [1.336, 2.779, 5.616], [6.349, 0.612, 11.562], [4.326, 4.884, 11.452], [9.369, 1.417, 12.43], [5.732, 3.031, 13.211], [9.28, 0.556, 11.122], [3.635, 6.352, 11.684], [8.596, 5.165, 10.384], [2.011, 4.146, 6.248], [10.096, 9.638, 11.334], [1.316, 8.785, 7.746], [4.153, 4.334, 8.2], [5.09, 4.472, 12.84], [5.995, 3.208, 6.191], [0.04, 7.7, 5.736], [4.352, 5.691, 7.341], [1.042, 5.92, 11.17], [9.959, 7.299, 12.645], [7.597, 3.036, 6.085], [9.241, 5.176, 5.847], [3.545, 2.094, 9.69], [2.513, 3.256, 10.185], [7.121, 5.995, 10.816], [9.753, 3.099, 7.557], [5.728, 5.129, 10.505], [5.626, 4.54, 5.326], [3.855, 8.33, 7.64], [4.02, 8.399, 6.011], [4.667, 7.1, 5.274], [5.421, 1.825, 5.587], [1.115, 1.322, 7.767], [2.948, 10.176, 9.332], [2.792, 3.655, 7.602], [5.012, 0.698, 7.937], [2.661, 8.774, 8.663], [3.067, 4.83, 5.206], [7.07, 3.134, 14.066], [8.626, 5.834, 8.902], [4.276, -0.189, 17.879], [5.692, 2.61, 19.268], [2.32, 1.59, 23.465], [4.408, 2.251, 16.849], [4.077, 9.017, 19.335], [5.786, 7.838, 19.748], [7.57, 7.988, 23.038], [2.318, 5.401, 21.943], [0.569, 7.989, 23.041], [0.57, 2.737, 23.04], [7.57, 6.515, 21.65], [9.488, 7.832, 19.234], [0.569, 9.239, 21.456], [1.67, 7.727, 16.524], [0.57, 1.266, 21.651], [5.82, 6.843, 23.464], [0.57, 3.989, 21.458], [5.775, 6.418, 18.301], [9.317, 9.282, 23.412], [1.377, 5.731, 13.796], [2.382, 2.732, 19.223], [0.497, 9.98, 17.706], [9.318, 1.59, 23.464], [9.368, -0.124, 19.783], [4.07, 7.988, 23.042], [7.568, 1.265, 21.65], [5.947, 1.021, 17.953], [5.819, 5.401, 21.942], [9.252, 5.113, 19.716], [9.505, 0.307, 15.978], [5.81, 5.109, 19.832], [4.04, 5.088, 17.781], [2.319, 6.841, 23.467], [7.373, 7.546, 17.86], [5.818, 0.152, 21.94], [9.319, 6.841, 23.466], [5.898, -0.123, 19.793], [4.177, 7.575, 17.812], [4.067, 3.987, 21.459], [0.614, 9.057, 19.477], [7.569, 9.238, 21.454], [2.406, 6.412, 17.997], [4.067, 9.238, 21.457], [5.979, 0.66, 15.745], [2.317, 9.283, 23.415], [2.318, 0.152, 21.941], [0.57, 6.516, 21.651], [9.319, 0.153, 21.939], [5.819, 1.592, 23.465], [5.818, 4.033, 23.417], [7.595, -0.236, 17.868], [7.486, 5.052, 17.775], [7.569, 2.737, 23.041], [4.069, 1.265, 21.652], [2.195, 7.824, 19.376], [4.069, 6.514, 21.654], [7.567, 3.988, 21.457], [2.316, 4.032, 23.417], [7.579, 3.664, 19.271], [9.319, 5.402, 21.942], [7.557, 8.958, 19.351], [2.332, 5.194, 19.781], [7.672, 2.274, 17.65], [0.129, 8.914, 15.954], [4.026, 3.819, 19.363], [9.319, 4.031, 23.414], [2.303, -0.164, 19.788], [9.294, 1.094, 18.029], [5.82, 9.283, 23.414], [0.515, 3.784, 19.216], [9.105, 6.341, 17.927], [4.069, 2.737, 23.042], [7.482, 9.28, 8.543], [0.539, 5.374, 17.819], [0.387, 9.38, 13.96], [2.539, 0.671, 13.01], [3.111, 7.034, 14.633], [8.045, 1.048, 14.492], [9.306, 2.592, 19.577], [9.448, 7.452, 16.222], [6.465, 10.365, 12.951], [0.326, 2.431, 17.622], [2.312, 1.1, 17.561], [6.193, 8.194, 14.057], [7.917, 5.49, 14.288], [0.773, 3.308, 14.201]]}, "run_times": ["melt and quench of 2 cells with the learned potential PET-MAD, 64 runs (158 atoms): 2,806 to 4,915 s each on 4 vCPUs (AMD EPYC, Intel Xeon).", "r²SCAN relaxation, 125 runs (158 atoms): 82 to 870 s each on 16 vCPUs (AMD EPYC, Intel Xeon).", "HSE06 single point, 4 runs (158 atoms): 416 to 994 s each on 16 vCPUs (AMD EPYC, Intel Xeon)."]}